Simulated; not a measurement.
{"formula": "PbCuAs2O7", "space_group": "P2_1/c", "property": "orbital make-up of the electronic states", "method": {"name": "r²SCAN+U (U = 3 eV on Cu), with Löwdin's projections of the states", "program": "our DFT code", "known_error": "In our tests on eleven compounds of Cr to Ni, VASP's U, which acts on other orbitals than our DFT code's, gave the d states 1 to 9 points more of the valence edge, in one made the lowest empty state another band's, and moved the d states' centre up by up to 0.4 eV and the anion's p down by up to 0.6 in the five where those were compared, while another choice of orbitals often changes a share by 10 to 60% of itself."}, "notes": ["Our DFT code projects the states on free atoms' orbitals, made orthogonal by Löwdin's method, and our own script averages over energy, so counts and shares are approximate.", "A shell's centre is the mean energy of the middle 80% of its filled states, over all its element's atoms, and its marks are the means around their 10% and 90% points. Its count includes its share of the bonds, so a formally empty shell has one too.", "What a shell has below the lowest energy that is counted, as in the 2s bands of N, O and F, is left out, so its count can be short.", "Energies are from the valence-band top, and states are counted down to −12 eV, or −17 for Pb 6s and As 4s. A shell may have gaps between its marks, so its centre is a mean and needn't be a level. Weight in a distant band can pull a mark far out, and the centre too.", "The U lowers the filled states of the shell that it acts on and raises the empty ones, so these figures depend on its size.", "The shares of the highest filled and the lowest empty state are means over any states that are degenerate with them. Those within 0.3 eV can differ, since a flatter band nearby can outweigh that state.", "The rest of the states lies in shells that aren't named, such as most elements' outer s, or in no orbital, as between the atoms. Most metals' empty p shells aren't projected on, so their neighbours' counts and shares take in part of that weight.", "These states are calculated without spin–orbit coupling, which would split Pb 6p.", "The remaining notes are on the crystal's structure and ground state.", "In our tests on ten oxides and oxychlorides of divalent Cu, the gap in r²SCAN with a U missed measured ones by 0.4 eV on average, and was from 1.0 too narrow to 0.4 too wide.", "r²SCAN+U can choose the wrong magnetic order, or give one to a crystal that really has none.", "Where Cu is beyond divalent, the gap and the moments can be false: r²SCAN with a U gave both to LaCuO₃, whose films are paramagnetic metals (Wang et al., arXiv:2504.07369, 2025)."], "caution": "The crystal's structure or ground state is in some doubt; see the notes after the results.", "values": {"filled_shells": {"Pb 6s": {"electrons_per_atom": 1.9, "centre_eV": -4.81, "lower_mark_eV": -7.3, "upper_mark_eV": -0.3}, "Pb 6p": {"electrons_per_atom": 0.8, "centre_eV": -3.24, "lower_mark_eV": -6.1, "upper_mark_eV": -1.3}, "Cu 3d": {"electrons_per_atom": 9.2, "centre_eV": -3.14, "lower_mark_eV": -5.3, "upper_mark_eV": -1.2}, "As 4s": {"electrons_per_atom": 0.5, "centre_eV": -8.91, "lower_mark_eV": -10.0, "upper_mark_eV": -5.9}, "As 4p": {"electrons_per_atom": 1.2, "centre_eV": -5.04, "lower_mark_eV": -7.2, "upper_mark_eV": -2.4}, "O 2p": {"electrons_per_atom": 5.0, "centre_eV": -2.78, "lower_mark_eV": -6.5, "upper_mark_eV": -0.7}}, "shares_within_0.3_eV_of_the_valence_band_top_percent": {"O 2p": 72, "Pb 6s": 14, "Cu 3d": 9, "As 4p": 1, "Pb 6p": 1, "the rest": 2}, "shares_within_0.3_eV_of_the_conduction_band_bottom_percent": {"Cu 3d": 68, "O 2p": 24, "As 4p": 1, "Pb 6p": 1, "As 4s": 1, "the rest": 5}, "shares_of_the_highest_filled_state_percent": {"O 2p": 71, "Pb 6s": 19, "Cu 3d": 7, "As 4p": 1, "the rest": 2}, "shares_of_the_lowest_empty_state_percent": {"Cu 3d": 67, "O 2p": 22, "Pb 6p": 2, "As 4p": 1, "As 4s": 1, "the rest": 6}}, "structure": {"cell": {"a": 5.588, "b": 8.413, "c": 14.018, "beta": 111.62}, "sites": [["Pb", "4e", 0.0177, 0.1828, 0.2253], ["Cu", "4e", 0.3189, 0.6354, 0.6172], ["As", "4e", 0.3349, 0.1901, 0.0083], ["As", "4e", 0.4088, 0.0264, 0.6589], ["O", "4e", 0.0939, 0.1752, 0.8954], ["O", "4e", 0.1575, 0.047, 0.6947], ["O", "4e", 0.2811, 0.0977, 0.1056], ["O", "4e", 0.3266, 0.6207, 0.7614], ["O", "4e", 0.3295, 0.1047, 0.5364], ["O", "4e", 0.3629, 0.6504, 0.485], ["O", "4e", 0.4992, 0.1617, 0.3469]], "relaxed_in": "r²SCAN+U (U = 3 eV on Cu)", "starting_structure": "a calculated one from the Materials Project"}, "ground_state": {"method": "r²SCAN+U", "program": "our DFT code", "energy_above_hull_meV_per_atom": 0, "magnetic_order": "antiferromagnetic"}, "notes_on_the_results": {"notes": ["The remaining notes are on the crystal's structure and ground state.", "The electrons with a U may settle in several states, and this is the lowest that a search found in this cell."]}, "run_times": {"this_property": ["Our DFT code, r²SCAN+U single point with density of states (44 atoms, 45 k-points, 350-point k-mesh for the density of states, spin-polarised): 12 min on 16 vCPUs (AMD EPYC)."]}}